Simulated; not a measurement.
{"formula": "La4Cu2Au5", "space_group": "P2/m", "property": "relaxed structure and formation energy", "method": {"name": "r²SCAN", "program": "our DFT code", "known_error": "On alloys and other crystals with few anions or none in our tests, it missed measured formation enthalpies by 0.05 eV per atom and volumes by 1.5% on average. Its competing phases and elements may have used any of our builds. Put on one zero, their energies agreed within 0.13 meV per atom in nine of ten, but about one magnetic run in fifty ended in another state."}, "notes": ["A learned potential took the relaxation's first steps, and DFT finished it. No distortion of lower symmetry was looked for, except any that an order of spins or orbitals brings, so the crystal may be unstable against one.", "The values with spin–orbit coupling rest on a further run, with no atom moved. All the others leave it out. In our tests on six compounds, our DFT code and VASP differed by 0.01 eV per atom on average in the coupling's effect on the formation energy.", "The hull is built from a list of measured and predicted phases of these elements, in the same method. Most of those were relaxed by a learned potential and then loosely by DFT, which in a few left the potential's cell as it was.", "In our tests the cohesive energies of 22 transition metals missed by 0.4 eV per atom on average, and a compound carries its elements' errors in proportion.", "The states at the Fermi level are averaged over about 0.1 eV.", "A label such as La1 counts that element's sites, in the structure's order.", "The formation energy is relative to double hcp La, fcc Cu and fcc Au.", "Our list of phases has no other structure of this formula, so none was compared."], "values": {"formation_energy_eV_per_atom": -0.693, "energy_above_hull_meV_per_atom": 49, "cohesive_energy_eV_per_atom": 4.39, "band_gap_eV": 0.0, "states_at_fermi_level_per_eV_per_atom": 0.71, "unenhanced_sommerfeld_coefficient_mJ_per_K2_per_mol_of_atoms": 1.68, "density_g_per_cm3": 10.39, "volume_Å3_per_atom": 24.22, "magnetic_order": "none", "formation_energy_with_spin_orbit_eV_per_atom": -0.708, "band_gap_with_spin_orbit_eV": 0.0, "states_at_fermi_level_with_spin_orbit_per_eV_per_atom": 0.71, "dimensions_of_bonding": 3, "is_polar": false, "nearest_neighbours_Å": {"Cu–Cu": 2.36, "Cu–Au": 2.59, "Au–Au": 2.84, "La–Au": 3.1}, "neighbours": {"La1": "6 Au (2 at 3.14, 2 at 3.22 and 2 at 3.24 Å), 4 Cu (2 at 3.21 and 2 at 3.31 Å) and 2 La at 3.99 Å", "La2": "8 Au at 3.10 to 3.32 Å, 2 Cu at 3.17 Å and 2 La at 3.99 Å", "Cu": "1 Cu at 2.36 Å, 2 Au at 2.59 and 2.60 Å and 6 La (2 at 3.17, 2 at 3.21 and 2 at 3.31 Å)", "Au1": "4 Au (2 at 3.05 and 2 at 3.25 Å) and 4 La at 3.16 Å", "Au2": "1 Cu at 2.60 Å, 2 Au at 2.84 and 3.25 Å and 6 La (2 at 3.10, 2 at 3.22 and 2 at 3.24 Å)", "Au3": "1 Cu at 2.59 Å, 2 Au at 2.97 and 3.05 Å and 6 La (2 at 3.13, 2 at 3.14 and 2 at 3.32 Å)"}, "lowest_mixture_of_other_formulas": [{"formula": "La3Au4", "space_group": "R-3", "share_of_atoms": 0.734, "formation_energy_eV_per_atom": -0.904, "structure_is_by_analogy": true}, {"formula": "LaCu13", "space_group": "Fm-3c", "share_of_atoms": 0.196, "formation_energy_eV_per_atom": -0.077, "structure_is_from": "the Materials Project"}, {"formula": "LaAu", "space_group": "Cmcm", "share_of_atoms": 0.07, "formation_energy_eV_per_atom": -0.9, "structure_is_from": "the Materials Project"}], "energy_above_that_mixture_meV_per_atom": 49}, "structure": {"cell": {"a": 7.633, "b": 3.987, "c": 8.757, "beta": 91.06}, "sites": [["La", "2m", 0.2332, 0, 0.3746], ["La", "2m", 0.2779, 0, 0.8641], ["Cu", "2n", 0.4375, 0.5, 0.622], ["Au", "1b", 0, 0.5, 0], ["Au", "2n", 0.0977, 0.5, 0.6398], ["Au", "2n", 0.3747, 0.5, 0.1281]], "relaxed_in": "r²SCAN", "before_relaxation": {"source": "a calculated one from the Alexandria database", "space_group": "P2/m", "cell": {"a": 7.595, "b": 4.019, "c": 8.89, "beta": 90.44}, "sites": [["La", "2m", 0.2392, 0, 0.381], ["La", "2m", 0.2781, 0, 0.8653], ["Cu", "2n", 0.4366, 0.5, 0.6228], ["Au", "1b", 0, 0.5, 0], ["Au", "2n", 0.0906, 0.5, 0.6442], ["Au", "2n", 0.3745, 0.5, 0.1286]]}}, "notes_on_the_results": {"notes": ["No lower state came from starting with parallel or opposed spins."]}, "run_times": {"relaxation_and_ground_state": ["The learned potential PET-MAD, first guess at the structure, which DFT may not use (11 atoms): 11 s on 4 vCPUs (Intel Xeon).", "Our DFT code, r²SCAN single point, 4 runs (11 atoms): from 22 s (126 k-points, light settings) to 29 s (128 k-points, light settings) on 4 vCPUs (Intel Xeon), summing to 1.8 min.", "Our DFT code, r²SCAN single point, 9 runs: from 8 s (11 atoms, 126 k-points, spin-polarised, light settings) to 31 s (22 atoms, 60 k-points, spin-polarised, light settings) on 16 vCPUs, summing to 3.0 min.", "Our DFT code, r²SCAN relaxation (11 atoms, 140 k-points, 6 steps): 32 s on 16 vCPUs (Intel Xeon).", "Our DFT code, r²SCAN single point with band energies (11 atoms, 168 k-points, bands at 253 k-points): 30 s on 16 vCPUs (Intel Xeon).", "Our DFT code, r²SCAN single point with density of states (11 atoms, 72 k-points, 576-point k-mesh for the density of states): 19 s on 16 vCPUs (Intel Xeon).", "Our DFT code, r²SCAN+SOC single point with density of states (11 atoms, 72 k-points, 576-point k-mesh for the density of states): 59 s on 16 vCPUs (Intel Xeon).", "Together these used 94 vCPU-minutes."]}}